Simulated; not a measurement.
{"formula": "GdY2Mg3ZnTl2", "space_group": "Amm2", "property": "plasma frequency and Fermi velocity", "method": {"name": "r²SCAN", "program": "The DFT code and BoltzTraP2 26.3.1", "known_error": "In our tests on 28 metals, its plasma frequencies missed the measured ones by 13% in the median and were mostly too high, most of all in the magnets Fe and FeSn, at 1.7 and 2.6 times the measured."}, "notes": ["BoltzTraP2 interpolated the bands from 2465 irreducible k-points. The sums over the Fermi surface are at 300 K, without spin–orbit coupling. The plasma frequency is Drude's, unscreened. All electrons are taken to have one mean free path λ, which isn't calculated. Correlations that make electrons heavier are left out.", "These are the figures of the magnetic order that is given, and can change much with that order.", "The remaining notes are on the crystal's structure and ground state.", "r²SCAN can choose the wrong magnetic order in a metal."], "structure": {"cell": {"a": 4.558, "b": 13.02, "c": 7.46}, "sites": [["Gd", "2a", 0, 0, 0], ["Y", "4d", 0, 0.2073, 0.3784], ["Mg", "2b", 0.5, 0, 0.3495], ["Mg", "4e", 0.5, 0.1173, 0.7024], ["Zn", "2a", 0, 0, 0.5826], ["Tl", "4e", 0.5, 0.1676, 0.0858]], "relaxed_in": "r²SCAN", "starting_structure": "a calculated one from the Open Quantum Materials Database"}, "values": {"plasma_frequency_eV": 2.15, "rms_fermi_velocity_1e5_m_per_s": 3.34, "resistivity_times_mean_free_path_1e-16_ohm_m2": 40.1, "lowest_plasma_frequency_eV": 1.33, "highest_plasma_frequency_eV": 3.15, "resistivity_times_mean_free_path_along_best_axis_1e-16_ohm_m2": 19.2, "resistivity_times_mean_free_path_along_worst_axis_1e-16_ohm_m2": 101}, "ground_state": {"method": "r²SCAN", "program": "dft", "energy_above_hull_meV_per_atom": 0, "magnetic_order": "antiferromagnetic"}, "notes_on_the_results": {"notes": ["The plasma frequency is 3.15 eV along a, 1.47 along b and 1.33 along c, with a root mean square of 2.15. On their own k-mesh, these sums have 0.39 states per eV and atom at the Fermi level.", "The resistivity times λ is 19.2 × 10⁻¹⁶ Ω m² along a, 78.3 along b and 101 along c, with a harmonic mean of 40.1."]}, "run_times": {"this_property": ["r²SCAN single point with band energies, 13 runs (18 atoms, 216 k-points, spin-polarised): from 2.9 min (bands at 54 k-points) to 10 min (bands at 616 k-points) on 16 vCPUs (Intel Xeon), summing to 80 min.", "BoltzTraP2, band interpolation and Boltzmann transport, 5 runs (18 atoms, 24 bands): from 4 s (54 irreducible k-points) to 32 s (2,465 irreducible k-points) on 4 vCPUs (AMD EPYC), summing to 54 s.", "Together these used 21 vCPU-hours."]}}